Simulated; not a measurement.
{"material": "amorphous Hf₀.₉Nd₀.₁O₁.₉₅ on GaN", "family": "amorphous insulators on GaN and silicon carbide", "design": {"channel": "GaN", "host": "Hf", "guest": "Nd", "share": 0.1, "nitrogen": 0}, "what": "one cell of amorphous Hf₀.₉Nd₀.₁O₁.₉₅", "formula": "Hf32Nd4O70", "method": "Quenched from the melt with the learned potential PET-MAD, which also gave the vibrations, and relaxed with its cell in r²SCAN (our DFT code). The gap with vibrations is from one snapshot, so its difference from the gap at rest is noisy. A gap is at Γ. It passes over one filled level for every 20 anions, and up to as many empty ones that are spread over fewer than ten atoms. The optical permittivity is from r²SCAN in VASP.", "check_against_measurements": {"summary": "Barriers for holes were compared with 18 photoemission values from three groups, mostly of simple oxides on GaN. A change of insulator within one group's values was 0.63 eV off, against 1.03 eV for predicting no change, but among the metal oxides alone it was hardly better than predicting no change. Barriers for electrons failed the same check (1.6 eV off, no better than no change), and oxynitrides, the interface's own dipole and the other properties are unchecked.", "properties": {"barrier for holes": {"bar": "missed, with an error in a change of 0.63 eV, where 0.5 was allowed and predicting no change gives 1.03", "least_change_taken_as_resolved": "0.65 eV"}}, "failed": {"barrier for electrons": "an error in a change of 1.63 eV, against a bar of 0.50 and 1.60 for predicting no change"}}, "known_limit": "Against 12 measured cases on GaN and SiC, ten of this method's conduction edges were within about 0.8 eV, as often high as low. MgO's was about 3 eV too low, and that of an oxide of Al and Ti 1.5 eV too high. So a change in the barrier for electrons between insulators was no better than predicting none. Where our DFT code holds a lanthanide's 4f shell in the core, it uses pslibrary's PAW files with an added f projector. That projector was set by agreement with VASP, so a repeat in VASP isn't wholly independent.", "caveats": ["The learned potential treated Nd as La. DFT has Nd with its 4f shell in the core, so the edges leave out any 4f levels.", "By our own rule, a cell is partly crystallised if its cations' strongest Bragg peak is over half a perfect crystal's. Glassy ones have 0.15 to 0.4 of it, and some lie between.", "The hybrid's gaps of these glasses can miss those of real films by about 2 eV either way. Silica's is 9.9 eV against a measured 8.9 (Afanas'ev and Stesmans, 2000), and MgO's barriers on GaN are 2.3 eV for holes and 0.1 for electrons, against a measured 1.2 and 2.8 (Supardan and colleagues, 2019)."], "quench_ps": 13.8, "partly_crystallised": false, "density_g_cm3": 8.726, "optical_permittivity_zz": 4.136, "gap_ev": {"r2scan": 4.496, "hse06": 5.578, "dielectric_dependent_pbe0": 6.263, "dielectric_dependent_pbe0_with_vibrations": 6.08}, "cations": {"Hf": {"anions_around": 6.156, "median_bond_angstrom": 2.098}, "Nd": {"anions_around": 6.5, "median_bond_angstrom": 2.436}}, "largest_force_left_ev_angstrom": 0.032, "structure_from_learned_potential": {"lattice_angstrom": [[11.23, 0.0, 0.0], [0.0, 11.23, 0.0], [0.0, 0.0, 11.23]], "sites_fractional": [["Hf", 0.1562, 0.5591, 0.8144], ["Hf", 0.5145, 0.2169, 0.4215], ["Hf", 0.6538, 0.7211, 0.9809], ["O", 0.7247, 0.4595, 0.1834], ["O", 0.699, 0.1693, 0.3897], ["Nd", 0.8947, 0.4815, 0.0551], ["O", 0.3869, 0.0009, 0.0871], ["Hf", 0.2031, 0.5682, 0.5346], ["O", 0.6536, 0.8848, 0.3026], ["O", 0.9754, 0.5339, 0.8227], ["O", 0.0813, 0.1462, 0.0656], ["O", 0.0635, 0.1859, 0.3059], ["O", 0.7643, 0.5881, 0.9281], ["Nd", 0.4676, 0.8505, 0.5017], ["O", 0.5712, 0.3249, 0.2872], ["O", 0.278, 0.2444, 0.0164], ["O", 0.4725, 0.0822, 0.8615], ["O", 0.4467, 0.5226, 0.3225], ["O", 0.9829, 0.6261, 0.183], ["Hf", 0.3078, 0.2889, 0.6394], ["O", 0.887, 0.0532, 0.6638], ["Hf", 0.2755, 0.5156, 0.2588], ["O", 0.1473, 0.9622, 0.7128], ["O", 0.0308, 0.8315, 0.302], ["O", 0.4873, 0.04, 0.4201], ["Nd", 0.8462, 0.3916, 0.6743], ["Hf", 0.7456, 0.0647, 0.5541], ["Hf", 0.7707, 0.7339, 0.5243], ["O", 0.3943, 0.8439, 0.3034], ["Hf", 0.5398, 0.4517, 0.1615], ["Hf", 0.8724, 0.6814, 0.811], ["O", 0.3621, 0.4738, 0.1066], ["O", 0.397, 0.1272, 0.6361], ["O", 0.6929, 0.432, 0.4662], ["O", 0.1688, 0.2287, 0.5374], ["O", 0.6007, 0.6845, 0.4453], ["Hf", 0.2135, 0.8049, 0.3051], ["O", 0.208, 0.1757, 0.7697], ["O", 0.7716, 0.7558, 0.1264], ["Hf", 0.897, 0.1329, 0.0501], ["Hf", 0.3284, 0.0081, 0.7616], ["O", 0.2094, 0.994, 0.2787], ["O", 0.7018, 0.307, 0.7765], ["O", 0.3428, 0.5409, 0.8418], ["Hf", 0.3985, 0.0206, 0.2596], ["Hf", 0.0917, 0.8746, 0.8965], ["O", 0.9569, 0.8339, 0.7455], ["Hf", 0.551, 0.0406, 0.0182], ["O", 0.1637, 0.4152, 0.9259], ["O", 0.8962, 0.9853, 0.1763], ["Hf", 0.0203, 0.0139, 0.336], ["O", 0.3751, 0.6211, 0.5543], ["O", 0.573, 0.0865, 0.1915], ["O", 0.8493, 0.0102, 0.4053], ["O", 0.7396, 0.8137, 0.8462], ["Hf", 0.0669, 0.3339, 0.4175], ["Hf", 0.8128, 0.9747, 0.8167], ["O", 0.5703, 0.8727, 0.034], ["O", 0.1357, 0.6735, 0.666], ["O", 0.3544, 0.1958, 0.291], ["O", 0.7402, 0.062, 0.9725], ["O", 0.694, 0.8909, 0.5583], ["O", 0.5028, 0.7024, 0.8918], ["Hf", 0.7575, 0.3426, 0.3189], ["O", 0.9993, 0.2611, 0.7609], ["Hf", 0.736, 0.0414, 0.2639], ["Hf", 0.5675, 0.202, 0.7467], ["O", 0.1583, 0.379, 0.2162], ["O", 0.4216, 0.3165, 0.7821], ["O", 0.2128, 0.4469, 0.6716], ["O", 0.6742, 0.0491, 0.7329], ["O", 0.187, 0.7161, 0.8922], ["Hf", 0.6576, 0.7191, 0.2619], ["O", 0.9641, 0.0204, 0.9091], ["Hf", 0.0812, 0.8381, 0.5937], ["Hf", 0.5316, 0.5136, 0.4966], ["O", 0.3988, 0.8442, 0.7043], ["Hf", 0.4331, 0.6535, 0.7386], ["O", 0.5617, 0.5645, 0.6663], ["Hf", 0.2053, 0.2131, 0.1831], ["O", 0.9247, 0.4228, 0.3174], ["O", 0.1126, 0.8634, 0.0767], ["O", 0.2595, 0.942, 0.9091], ["Hf", 0.9555, 0.7993, 0.1333], ["O", 0.1548, 0.6296, 0.3632], ["O", 0.2669, 0.6818, 0.1831], ["Hf", 0.0531, 0.138, 0.6429], ["O", 0.5305, 0.3555, 0.0138], ["O", 0.023, 0.4975, 0.5056], ["O", 0.9535, 0.7545, 0.9598], ["O", 0.4417, 0.3506, 0.5244], ["O", 0.0613, 0.9988, 0.5048], ["O", 0.9502, 0.7445, 0.5037], ["O", 0.5645, 0.6372, 0.1287], ["Hf", 0.9705, 0.6034, 0.3635], ["O", 0.2265, 0.8118, 0.4856], ["O", 0.9389, 0.2531, 0.5262], ["Hf", 0.1066, 0.2495, 0.9108], ["O", 0.6165, 0.196, 0.5756], ["O", 0.7989, 0.6241, 0.6559], ["O", 0.9333, 0.2938, 0.9814], ["Nd", 0.3496, 0.791, 0.0258], ["O", 0.2329, 0.4258, 0.4242], ["O", 0.8085, 0.205, 0.1913], ["Hf", 0.3685, 0.3833, 0.9455], ["O", 0.8015, 0.6641, 0.3552]]}, "structure_after_r2scan": {"lattice_angstrom": [[11.114, -0.086, 0.179], [-0.086, 10.862, 0.003], [0.179, 0.003, 11.681]], "sites_fractional": [["Hf", 0.1619, 0.5536, 0.8062], ["Hf", 0.5425, 0.2436, 0.4375], ["Hf", 0.6471, 0.7188, 0.9879], ["O", 0.726, 0.467, 0.1707], ["O", 0.7192, 0.1843, 0.3894], ["Nd", 0.9024, 0.4928, 0.044], ["O", 0.3843, 0.0028, 0.0939], ["Hf", 0.1894, 0.5777, 0.5326], ["O", 0.6469, 0.8902, 0.306], ["O", 0.9745, 0.5189, 0.8317], ["O", 0.0733, 0.1404, 0.0663], ["O", 0.0619, 0.1925, 0.3111], ["O", 0.7553, 0.5798, 0.9351], ["Nd", 0.4932, 0.8858, 0.5025], ["O", 0.5696, 0.3161, 0.2749], ["O", 0.2747, 0.2399, 0.0075], ["O", 0.4855, 0.0767, 0.8573], ["O", 0.4371, 0.5184, 0.3189], ["O", 0.97, 0.6204, 0.1922], ["Hf", 0.3117, 0.2905, 0.6495], ["O", 0.9136, 0.006, 0.6556], ["Hf", 0.2663, 0.5158, 0.2513], ["O", 0.1552, 0.9551, 0.7082], ["O", 0.028, 0.8236, 0.2998], ["O", 0.49, 0.0725, 0.411], ["Nd", 0.8695, 0.3895, 0.6914], ["Hf", 0.7842, 0.084, 0.5535], ["Hf", 0.7434, 0.712, 0.5377], ["O", 0.39, 0.863, 0.3354], ["Hf", 0.5372, 0.4423, 0.1551], ["Hf", 0.8675, 0.6692, 0.818], ["O", 0.364, 0.4821, 0.0982], ["O", 0.4109, 0.1242, 0.6387], ["O", 0.6575, 0.4287, 0.4446], ["O", 0.1698, 0.2273, 0.5478], ["O", 0.5798, 0.6987, 0.4292], ["Hf", 0.217, 0.8063, 0.323], ["O", 0.2148, 0.1703, 0.7705], ["O", 0.7685, 0.7626, 0.1261], ["Hf", 0.8895, 0.1308, 0.0491], ["Hf", 0.3366, 0.0088, 0.7637], ["O", 0.2057, 0.9913, 0.2759], ["O", 0.7001, 0.3256, 0.7767], ["O", 0.3489, 0.5369, 0.8217], ["Hf", 0.4006, 0.0376, 0.2598], ["Hf", 0.0943, 0.865, 0.8995], ["O", 0.9623, 0.8231, 0.7676], ["Hf", 0.5494, 0.0494, 0.0193], ["O", 0.1692, 0.4088, 0.9152], ["O", 0.8925, 0.9862, 0.1785], ["Hf", 0.0242, 0.0106, 0.3392], ["O", 0.3656, 0.609, 0.5712], ["O", 0.5802, 0.084, 0.1859], ["O", 0.8522, 0.0081, 0.4042], ["O", 0.7413, 0.8106, 0.8548], ["Hf", 0.0628, 0.3259, 0.4352], ["Hf", 0.8225, 0.9709, 0.8168], ["O", 0.5614, 0.8751, 0.03], ["O", 0.1149, 0.6665, 0.6712], ["O", 0.34, 0.2084, 0.2631], ["O", 0.7402, 0.0614, 0.9658], ["O", 0.6997, 0.8869, 0.5575], ["O", 0.5003, 0.7, 0.8928], ["Hf", 0.7577, 0.3523, 0.3011], ["O", 0.0004, 0.2423, 0.7651], ["Hf", 0.7368, 0.0465, 0.2698], ["Hf", 0.579, 0.2043, 0.7444], ["O", 0.1517, 0.3918, 0.1871], ["O", 0.4261, 0.3141, 0.7837], ["O", 0.2043, 0.4431, 0.6639], ["O", 0.7078, 0.0659, 0.7272], ["O", 0.1978, 0.7103, 0.8905], ["Hf", 0.6571, 0.7195, 0.2618], ["O", 0.9712, 0.0228, 0.9055], ["Hf", 0.0564, 0.8353, 0.6016], ["Hf", 0.5068, 0.532, 0.4798], ["O", 0.4086, 0.8489, 0.695], ["Hf", 0.4457, 0.6694, 0.7345], ["O", 0.5847, 0.6298, 0.6321], ["Hf", 0.1943, 0.2192, 0.1721], ["O", 0.923, 0.4185, 0.3347], ["O", 0.1094, 0.8655, 0.0689], ["O", 0.2627, 0.9424, 0.9066], ["Hf", 0.9555, 0.7962, 0.1353], ["O", 0.1477, 0.6227, 0.3583], ["O", 0.2714, 0.6962, 0.1923], ["Hf", 0.0673, 0.1202, 0.6523], ["O", 0.5264, 0.3406, 0.0144], ["O", 0.0129, 0.4925, 0.5144], ["O", 0.9573, 0.7269, 0.9708], ["O", 0.4345, 0.3583, 0.5306], ["O", 0.0757, 0.9927, 0.4969], ["O", 0.9311, 0.7407, 0.5093], ["O", 0.56, 0.6387, 0.1338], ["Hf", 0.9619, 0.6071, 0.368], ["O", 0.2002, 0.7794, 0.4974], ["O", 0.9247, 0.2247, 0.5468], ["Hf", 0.1062, 0.2367, 0.9122], ["O", 0.6376, 0.2026, 0.5782], ["O", 0.8119, 0.6082, 0.6678], ["O", 0.9359, 0.294, 0.9793], ["Nd", 0.3452, 0.7953, 0.0275], ["O", 0.2179, 0.4229, 0.4132], ["O", 0.8049, 0.2121, 0.1839], ["Hf", 0.3687, 0.3859, 0.9429], ["O", 0.7872, 0.6562, 0.3649]]}, "run_times": ["r²SCAN and HSE06 on the channel's crystal in our DFT code (4 atoms): 11 s on 16 vCPUs (Intel Xeon).", "melt, quench and vibrations of the glass with PET-MAD, 6 runs (106 atoms): 1,720 to 1,969 s each on 4 vCPUs (AMD EPYC).", "r²SCAN relaxation of the glass in our DFT code, 6 runs (106 atoms): 198 to 349 s each on 16 vCPUs (AMD EPYC, Intel Xeon).", "levels of the glass in our DFT code, once with HSE06 and twice with dielectric-dependent PBE0, 6 runs (106 atoms): 651 to 879 s each on 16 vCPUs (AMD EPYC, Intel Xeon).", "melt and quench of the insulator on the channel with PET-MAD, 10 runs (283 atoms): 747 to 3,498 s each on 16 vCPUs (AMD EPYC, Intel Xeon).", "r²SCAN relaxation of the stack in our DFT code, 10 runs (373 atoms): 627 to 1,147 s each on 16 vCPUs (Intel Xeon)."]}